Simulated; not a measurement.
{"material": "amorphous Si₃₃H₂₈N₂₈C₁₁ at 2.725 g/cm³", "nominal_atomic_percent": {"C": 11.0, "H": 28.0, "N": 28.0, "Si": 33.0}, "how_its_cells_were_made": "Learned potentials (NEPs) cooled 6 melts of about 124 atoms (starting temperature 3800 to 4000 K) at 8.6 to 34 K/ps, at the stated density. Of several coolings of each, the amorphous one of lowest energy was annealed by the learned potential PET-MAD. The amorphous ones were 1 from NEP89 and 5 from the NEP fitted to PBEsol. VASP, in r²SCAN+rVV10 without spin, then relaxed each glass's atoms at 0 K. Springs hindered gas molecules from forming while it was hot. The density is an input. So fast a quench leaves far more dangling bonds than a real film has, and the composition may really crystallise or unmix.", "cell": "Number 1 of 6. One cell's values scatter about the glass's.", "atoms_in_the_cell": {"C": 14, "H": 35, "N": 35, "Si": 41}, "structure": {"method": "A learned potential's quench, last relaxed in r²SCAN+rVV10 by our DFT code.", "cubic_cell_side_angstrom": 10.399, "positions_angstrom": {"C": [[3.17, 1.23, 1.23], [0.56, 9.49, 4.91], [7.26, 2.03, 6.99], [0.3, 0.2, 7.53], [0.24, 6.79, 10.01], [9.13, 1.25, 4.92], [5.07, 3.82, 7.74], [8.41, 4.93, 6.17], [2.57, 7.3, 4.34], [0.52, 0.73, 2.52], [0.94, 1.9, 9.99], [3.86, 6.56, 7.26], [2.5, 5.98, 1.56], [5.06, 8.6, 9.51]], "H": [[6.61, 10.01, 4.5], [0.67, 7.56, 9.39], [5.34, 9.56, 9.12], [5.63, 6.94, 2.1], [9.0, 7.47, 6.69], [8.19, 8.32, 0.28], [8.69, 2.23, 9.74], [5.82, 4.18, 8.43], [5.84, 9.23, 1.93], [0.46, 5.67, 6.56], [9.56, 6.9, 10.04], [2.53, 2.09, 6.79], [8.94, 9.44, 1.9], [0.42, 5.81, 9.59], [3.75, 1.99, 1.73], [9.01, 5.97, 8.52], [8.3, 7.83, 2.44], [9.97, 4.22, 9.76], [7.39, 3.13, 3.56], [7.68, 6.2, 9.66], [9.65, 10.3, 7.66], [6.81, 6.97, 1.22], [3.52, 1.15, 0.21], [7.12, 0.37, 10.0], [2.48, 6.21, 4.44], [4.08, 2.48, 9.78], [2.7, 7.41, 9.75], [0.51, 7.89, 7.12], [8.03, 1.2, 1.25], [5.95, 2.24, 0.13], [1.78, 2.51, 9.67], [7.92, 4.02, 8.61], [1.19, 6.29, 7.91], [9.06, 8.44, 8.43], [5.77, 8.39, 10.31]], "N": [[7.77, 5.49, 3.36], [7.16, 7.27, 4.86], [7.06, 4.39, 0.98], [0.68, 4.39, 4.38], [3.38, 3.8, 3.79], [4.25, 4.15, 1.12], [0.6, 8.07, 2.29], [7.91, 0.99, 2.24], [5.42, 10.15, 1.95], [10.38, 9.71, 10.3], [4.65, 2.29, 5.47], [6.67, 7.06, 7.55], [7.68, 10.38, 9.25], [9.23, 3.18, 2.6], [4.96, 7.07, 2.85], [1.48, 1.92, 5.26], [9.93, 6.85, 4.47], [9.98, 2.89, 7.5], [2.92, 1.84, 7.69], [3.18, 8.75, 1.48], [5.07, 8.24, 5.48], [1.53, 3.38, 1.96], [7.59, 9.61, 6.5], [6.94, 3.21, 4.47], [2.71, 4.45, 6.34], [2.7, 10.03, 9.21], [5.42, 5.2, 5.02], [3.23, 0.19, 3.81], [5.11, 5.97, 9.83], [2.75, 9.19, 6.78], [5.29, 0.66, 7.85], [5.5, 2.47, 2.64], [2.7, 4.59, 9.17], [6.24, 0.56, 4.44], [9.96, 5.41, 1.85]], "Si": [[4.31, 0.57, 5.17], [1.04, 9.19, 6.65], [3.6, 5.36, 0.07], [7.42, 1.69, 5.26], [9.97, 2.82, 9.29], [8.41, 4.61, 2.05], [1.52, 0.51, 4.14], [10.36, 9.55, 1.65], [3.33, 8.73, 10.12], [2.95, 4.29, 2.22], [2.1, 3.57, 4.98], [0.05, 1.65, 6.33], [1.45, 1.8, 1.33], [5.45, 2.22, 7.03], [0.25, 4.11, 2.74], [5.18, 7.07, 8.47], [8.41, 7.12, 3.71], [6.3, 0.95, 2.72], [7.2, 4.91, 4.86], [8.36, 3.47, 7.3], [3.71, 10.22, 2.16], [3.28, 7.35, 2.53], [3.57, 3.16, 8.62], [6.68, 8.21, 6.23], [6.63, 5.88, 0.23], [9.01, 9.73, 4.88], [0.71, 6.6, 1.35], [10.09, 5.41, 5.38], [8.83, 9.18, 9.68], [5.71, 3.28, 1.16], [4.41, 4.98, 6.48], [7.02, 0.33, 7.71], [0.81, 7.91, 4.02], [5.54, 6.95, 4.41], [1.06, 0.23, 9.25], [3.56, 0.18, 7.61], [2.39, 5.52, 7.73], [9.32, 1.54, 3.08], [3.47, 7.88, 5.98], [8.26, 6.38, 7.34], [5.02, 3.29, 4.14]]}}, "density": {"method": "It's an input.", "g_per_cm3": 2.72}, "pressure": {"method": "The static pressure at that density, in r²SCAN+rVV10 by our DFT code.", "known_error": "It was within 1.5 GPa of VASP's in 19 films. It depends on the quench, and isn't a prediction of a deposited film's stress.", "gpa": 6.8}, "thermal_conductivity": {"method": "Calculated by the harmonic theory of Allen and Feldman, in r²SCAN+rVV10 without spin, by our plane-wave PAW DFT code. That relaxed the cell's atoms again at its volume, to 0.003 eV/Å, and found its force constants by perturbation theory, at 500 eV and the k-point (¼, ¼, ¼). They were interpolated to 4×4×4 wavevectors, with the long-ranged forces of the Born charges. A mode's diffusivity sums its couplings to the others by the heat flux, and we gave that sum's delta function a Gaussian's standard deviation of 1.9 meV, which is four spacings of the lower half of the modes. The modes have Bose–Einstein statistics, and the structure is frozen at every temperature. Anharmonicity, the long free paths of sound waves, any electrons' heat and a film's interfaces are left out.", "known_error": "It failed its check, and can read far too low. For 17 films of silicon nitride, silicon and carbon at room temperature, it gave a median 0.7 of the measured value, and 0.4 to 1.0 for eight in ten. It told them apart no better than one constant does. Hydrogenated silicon came out at a third of the measured value, and a bulk diamond-like carbon at under a tenth. Three carbon films read 0.8 to 1.5 at room temperature, and 0.4 to 0.9 at 100 K.", "cautions": ["Some of these results are doubtful; see the notes after them."], "at_300_k_w_per_m_k": 1.1, "along_x_y_and_z_at_300_k_w_per_m_k": [1.21, 1.05, 1.06], "by_temperature_w_per_m_k": {"100 K": 0.427, "150 K": 0.674, "200 K": 0.859, "250 K": 0.998, "300 K": 1.1, "400 K": 1.25, "500 K": 1.34, "600 K": 1.4}, "notes_on_the_results": {"cautions": ["In this cell, halving or doubling the Gaussian changes the value at 100 K by 14%."]}}, "dielectric_response": {"method": "Perturbation theory in r²SCAN+rVV10 by our DFT code, on a shifted 2×2×2 mesh, with the ions' part from the harmonic modes at Γ. One soft mode can dominate that part in a cell.", "known_error": "These weren't checked against measurements, and defect levels in a quenched cell's gap can inflate them. In 16 cells the electronic constant was a median 7% above that of a method in VASP, and the static one 11%.", "electronic_dielectric_constant": 4.62, "static_dielectric_constant": 9.27, "mean_born_charges_e": {"C": -2.03, "H": -0.12, "N": -2.53, "Si": 2.95}}, "run_times": ["r²SCAN+rVV10 relaxation, perturbation theory with a field and Allen–Feldman sums in our DFT code (125 atoms): 833 s on 16 vCPUs (AMD EPYC)."]}